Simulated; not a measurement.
{"formula": "Sc6IrP2", "space_group": "P-62m", "property": "plasma frequency and Fermi velocity", "method": {"name": "r²SCAN", "program": "The DFT code and BoltzTraP2 26.3.1", "known_error": "In our tests on 28 metals, its plasma frequencies missed the measured ones by 13% in the median and were mostly too high, most of all in the magnets Fe and FeSn, at 1.7 and 2.6 times the measured."}, "notes": ["BoltzTraP2 interpolated the bands from 108 irreducible k-points. The sums over the Fermi surface are at 300 K, without spin–orbit coupling. The plasma frequency is Drude's, unscreened. All electrons are taken to have one mean free path λ, which isn't calculated. Correlations that make electrons heavier are left out.", "These are the figures of the magnetic order that is given, and can change much with that order.", "The remaining notes are on the crystal's structure and ground state.", "r²SCAN can give a metal moments that are too large, or that the real one lacks, and can choose the wrong order."], "structure": {"cell": {"a": 7.227, "c": 3.856}, "sites": [["Sc", "3f", 0.4101, 0, 0], ["Sc", "3g", 0.7458, 0, 0.5], ["Ir", "1a", 0, 0, 0], ["P", "2d", "1/3", "2/3", 0.5]], "relaxed_in": "r²SCAN", "starting_structure": "a calculated one from the Alexandria database"}, "values": {"plasma_frequency_eV": 2.05, "rms_fermi_velocity_1e5_m_per_s": 2.55, "resistivity_times_mean_free_path_1e-16_ohm_m2": 31.2, "lowest_plasma_frequency_eV": 1.46, "highest_plasma_frequency_eV": 2.89, "resistivity_times_mean_free_path_along_best_axis_1e-16_ohm_m2": 15.7, "resistivity_times_mean_free_path_along_worst_axis_1e-16_ohm_m2": 62.0, "spin_polarisation_of_current_percent": 34}, "ground_state": {"method": "r²SCAN", "program": "dft", "energy_above_hull_meV_per_atom": 72, "magnetic_order": "ferromagnetic"}, "notes_on_the_results": {"notes": ["The plasma frequency is 1.46 eV in the ab plane and 2.89 along c, with a root mean square of 2.05.", "The resistivity times λ is 62.0 × 10⁻¹⁶ Ω m² in the ab plane and 15.7 along c, with a harmonic mean of 31.2.", "The mean plasma frequency is 1.68 eV for the majority spin and 1.18 eV for the minority spin, which add in squares. In these sums the two spins have 0.34 and 0.14 states per eV and atom, with root-mean-square velocities of 2.48 and 2.73 × 10⁵ m/s. With one relaxation time, the current's spin polarisation is 34%, in favour of the majority spin."]}, "run_times": {"this_property": ["r²SCAN single point with band energies, 3 runs (9 atoms, 624 k-points, spin-polarised): from 12 s (bands at 108 k-points) to 30 s (bands at 320 k-points) on 16 vCPUs (AMD EPYC), summing to 59 s.", "BoltzTraP2, band interpolation and Boltzmann transport, 2 runs (9 atoms, 13 bands): 5 s (56 irreducible k-points) and 5 s (108 irreducible k-points) on 4 vCPUs (AMD EPYC).", "Together these used 16 vCPU-minutes."]}}